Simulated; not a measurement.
{"formula": "Mg3Fe2O7", "space_group": "Cmc2_1", "property": "dielectric response", "method": {"name": "r²SCAN+U (U = 2.5 eV on Fe) finite displacements for the vibrations and the Born charges, by forces and Berry phases, and HSE06 perturbation theory for the electronic permittivity, at 0 K, in its magnetic order and averaged over that order's domains", "program": "dft", "known_error": "In our tests of this method on magnetic insulators in which HSE06 gave a value, most of them with a U, the electronic permittivity was typically 5% from the measured one (12 crystals, whose mean errors reached 10%), and the static one typically 7% (15, many measured at room temperature, whose mean errors reached 21%)."}, "notes": ["Perturbation theory here doesn't take r²SCAN with spin, so the electronic permittivity is HSE06's, on the same structure.", "The indices and the reflectance, at normal incidence, hold well below the gap and above the vibrations, and the polarisability is by Clausius and Mossotti's relation. A single permittivity is a mean over directions, and the single index and the reflectance follow from the mean electronic permittivity. The principal indices are listed lowest first, and the birefringence is their spread.", "Tensors have x along a and y in the plane of a and b, and a Born tensor is that of the atom at its site's listed position, with a row for each direction of the field. An element's sites are numbered in the structure's order.", "The listed frequencies are harmonic, at Γ and transverse, with each degenerate set given once. Stability away from Γ wasn't calculated.", "The static permittivity is for a cell that keeps its shape, so it leaves out any part from a piezoelectric strain.", "The remaining notes are on the crystal's structure and ground state.", "In our tests on oxides, the gap in r²SCAN with a U missed measured ones by 0.5 eV on average, and was about as often too wide as too narrow.", "r²SCAN+U can choose the wrong magnetic order, or give one to a crystal that really has none."], "caution": "Some of these results are doubtful; see the notes after them.", "structure": {"cell": {"a": 17.212, "b": 5.037, "c": 5.397}, "sites": [["Mg", "4a", 0, 0.2392, 0], ["Mg", "8b", 0.1912, 0.2436, 0.1574], ["Fe", "8b", 0.1047, 0.248, 0.579], ["O", "4a", 0, 0.378, 0.6278], ["O", "8b", 0.0783, 0.0613, 0.2384], ["O", "8b", 0.1324, 0.4535, 0.8868], ["O", "8b", 0.2056, 0.129, 0.528]], "relaxed_in": "r²SCAN+U (U = 2.5 eV on Fe)", "starting_structure": "a calculated one from the Alexandria database"}, "values": {"static_permittivity": 23.2, "electronic_permittivity": 6.97, "ionic_permittivity": 16.2, "refractive_index": 2.64, "principal_refractive_indices": [2.489, 2.648, 2.775], "birefringence": 0.286, "reflectance_below_the_gap": 0.203, "electronic_polarisability_Å3_per_formula_unit": 18.6, "static_permittivity_tensor": [[21.4, 0, 0], [0, 27.0, 0], [0, 0, 21.1]], "electronic_permittivity_tensor": [[6.2, 0, 0], [0, 7.7, 0], [0, 0, 7.01]], "born_charges_e": [{"site": "Mg1", "mean": 1.88, "tensor": [[1.6, 0, 0], [0, 2.08, -1.06], [0, -0.02, 1.97]]}, {"site": "Mg2", "mean": 2.3, "tensor": [[2.75, 0.61, -0.36], [-0.07, 2.19, 0.28], [0.11, 0.14, 1.96]]}, {"site": "Fe", "mean": 4.46, "tensor": [[3.69, -0.48, -0.54], [0.86, 5.13, 1.22], [0.26, -0.55, 4.56]]}, {"site": "O1", "mean": -2.07, "tensor": [[-3.5, 0, 0], [0, -1.29, -0.5], [0, -0.37, -1.44]]}, {"site": "O2", "mean": -2.77, "tensor": [[-1.02, 0.26, 0.29], [0.35, -3.84, -1.84], [-0.01, -2.06, -3.47]]}, {"site": "O3", "mean": -1.82, "tensor": [[-1.49, 0.1, -0.25], [0.53, -2.19, 0.28], [-0.14, -0.61, -1.8]]}, {"site": "O4", "mean": -2.07, "tensor": [[-2.99, 0.23, 0.02], [0.97, -1.69, -0.47], [-0.66, -0.11, -1.52]]}], "infrared_active_frequencies_cm-1": [96, 136, 183, 187, 192, 204, 224, 233, 236, 241, 247, 261, 267, 291, 295, 297, 300, 301, 310, 330, 340, 341, 351, 361, 381, 381, 381, 385, 390, 401, 403, 416, 431, 431, 433, 456, 470, 501, 503, 511, 525, 525, 526, 540, 566, 568, 586, 596, 598, 627, 629, 657], "permittivity_that_each_adds": [1.68, 0.07, 0.89, 1.72, 0.01, 0.28, 0.69, 0.1, 1.43, 0.59, 0.28, 0.15, 0.07, 0.01, 0.21, 0.26, 0.24, 0.25, 0.45, 0.01, 0.6, 0.32, 0.86, 0.01, 0.28, 0.0, 0.07, 0.68, 0.11, 0.39, 0.01, 0.03, 0.07, 0.05, 0.92, 0.26, 0.27, 0.08, 0.07, 0.09, 0.16, 0.11, 0.17, 0.02, 0.03, 0.01, 0.49, 0.0, 0.26, 0.02, 0.42, 0.0], "other_optical_frequencies_cm-1": [122, 166, 205, 213, 273, 295, 328, 348, 359, 386, 441, 469, 503, 516, 562, 587, 598], "highest_polar_longitudinal_frequency_cm-1": 739}, "ground_state": {"method": "r²SCAN+U", "program": "dft", "energy_above_hull_meV_per_atom": 103, "magnetic_order": "antiferromagnetic"}, "notes_on_the_results": {"notes": ["Of the 16.2 that the ions add to the mean permittivity, 1.72 comes from the vibration at 187 cm⁻¹ (kinetic energy 59% Fe, 23% Mg and 17% O), 1.68 from that at 96 cm⁻¹ (53% O, 25% Fe and 23% Mg) and 1.43 from that at 236 cm⁻¹ (59% Fe, 26% Mg and 15% O). The polar vibrations' mean frequency, weighted by what each adds and taken over inverse squares, is 205 cm⁻¹.", "The lowest optical vibration's kinetic energy is 53% O, 25% Fe and 23% Mg, and the highest one's 81% O and 17% Fe.", "Where the gap without exact exchange is narrow or closed, as it is here, HSE06's electronic permittivity can be far off.", "For comparison, the crystal was relaxed again and calculated wholly in PBEsol, with a U of 3.5 eV on Fe. Its volume there is 0.1% smaller. Its gap on the k-mesh is then 0.54 eV. That gives a mean electronic permittivity of 10.18 and a static one of 27.2, with the lowest vibration at 97 cm⁻¹. That relaxation, and any run in PBEsol with phonons or Berry phases, count in this record's times, but not in its values."]}, "run_times": {"this_property": ["r²SCAN+U finite-difference Γ-point phonons with their ground state (48 atoms, 96 k-points, spin-polarised): 2.7 h on 16 vCPUs (Intel Xeon).", "r²SCAN+U single point with Berry-phase polarisation, 73 runs (48 atoms, 140 k-points, spin-polarised): 45 s to 7.2 min each on 16 vCPUs, summing to 4.3 h.", "HSE06 single point (48 atoms, 24 k-points, spin-polarised): 24 min on 16 vCPUs (AMD EPYC).", "HSE06 DFPT permittivity and Born charges with their ground state (48 atoms, 24 k-points, further k-points of its own for the field's response, spin-polarised): 39 min on 32 vCPUs (Intel Xeon).", "PBEsol+U single point, 3 runs (48 atoms, spin-polarised): from 50 s (24 k-points) to 2.0 min (96 k-points) on 4 vCPUs, summing to 4.3 min.", "PBEsol+U single point (48 atoms, 96 k-points, spin-polarised): 59 s on 16 vCPUs (AMD EPYC).", "PBEsol+U search for the lowest filling of the orbitals (48 atoms, 9 k-points, spin-polarised, light settings): 79 s on 4 vCPUs (AMD EPYC 7R43).", "PBEsol+U relaxation (48 atoms, 36 k-points, spin-polarised, 7 steps): 63 s on 16 vCPUs (AMD EPYC).", "PBEsol+U single point with band energies, 3 runs (48 atoms, 96 k-points, spin-polarised): from 61 s (bands at 11 k-points) to 1.9 min (bands at 112 k-points) on 16 vCPUs, summing to 4.2 min.", "PBEsol+U DFPT Γ-point phonons, permittivity and Born charges with their ground state (48 atoms, 96 k-points, further k-points of its own for the field's response, spin-polarised): 24 min on 16 vCPUs (AMD EPYC).", "Together these used 147 vCPU-hours."]}}